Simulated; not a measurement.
{"material": "amorphous SiO₂/largely crystalline HfO₂ with an oxide layer of 50% Al and 50% Eu", "family": "dipole layers between amorphous silica and largely crystalline hafnia", "design": {"dopant": "Eu", "codopant": "Al", "share": 50}, "added_cations_1e14_per_cm2": {"Al": 3.63, "Eu": 3.63}, "method": "Learned potentials made this structure. NEP89 quenched the two films, and PET-MAD relaxed them, and then, with every mass set to 25 u, melted the middle of the stack at 5000 K, held it at 3200 K for 4.5 ps, cooled it to 1400 K in 9 ps and then to 100 K, and relaxed it. r²SCAN in VASP at 420 eV (PAW, Γ point, dipole correction) then relaxed it for up to 12 steps, towards 0.12 eV/Å. Atoms tagged 0 stayed where the potentials put them, and those tagged 2 moved as one body. A threshold shift is the vacuum step of a blank, which is the same stack with a layer of HfO₂, less this stack's. The learned potential is poor for open 4f shells, so it melted Y in place of Eu, and only the DFT relaxation tells the two apart. There Eu is trivalent, with its 4f electrons held in the core, so their levels are left out of the gap. Our DFT code has no PAW file of Eu, Gd or Yb with 4f in the core, so VASP calculated these cells. The undoped ones are our DFT code's.", "check_against_measurements": "This method missed its check: for six elements, differences between mean shifts were 0.32 V off, where 0.25 was allowed and predicting no change gives 0.44. That supports a large change's direction, and not its size. The other quantities are unchecked. Measured with Al alone, in other stacks: +40 mV for each 10¹⁴/cm² (Suarez-Segovia et al., IEEE Electron Device Letters), and +0.12 V for 0.56 nm of its oxide (Zheng et al., IEEE Transactions on Electron Devices, 2022). No measured shift was compared for Eu.", "limits": "There is no silicon channel, gate metal or fixed charge, and the layer was put at the interface by hand. The potentials have no explicit long-range electrostatics. PET-MAD's energies favour large dipoles more than r²SCAN's do, so it probably exaggerates differences between layers. The slab's free faces can set its gap. The melt's height is fixed by an assumed volume for each oxide, which the added thickness mostly repeats.", "note": "This is one small glass. Its step scatters from glass to glass by 0.6 to 1.2 V, depending on the layer, so only the mean of many is a prediction. A state's shares are of its weight inside VASP's PAW spheres, and another division would give other shares.", "zero_of_the_shifts": "The blank only adds HfO₂ to HfO₂, which should shift nothing, yet its vacuum step lies 0.26 ± 0.05 V from that of the stack with no layer, for an unknown cause. So the zero of these shifts is unsure by about that much, and those from the blank were mostly more negative than the measured ones. This layer's mean shift is negative from the blank and positive from the stack with no layer, so the calculation doesn't show which way it moves a threshold.", "threshold_shift_of_all_cells_V": {"mean": -0.202, "standard_error": 0.072, "cells": 128, "mean_from_the_stack_with_no_layer": 0.062}, "r2SCAN": {"vacuum_step_hafnia_less_silica_eV": -2.227, "slab_gap_eV": 3.582, "highest_filled_state_shares": {"O": 0.93, "Si": 0.01, "Hf": 0.01, "Al": 0.01, "Eu": 0.04}, "lowest_empty_state_shares": {"O": 0.14, "Si": 0.0, "Hf": 0.86, "Al": 0.0, "Eu": 0.0}, "threshold_shift_V": 0.403, "largest_force_left_eV_per_angstrom": 0.086, "dopants": {"Al": {"effective_coordination_number": 3.92, "oxygen_bond_angstrom": 1.743, "share_of_its_oxygens_on_Si": 0.31, "share_of_its_oxygens_on_Hf": 0.54}, "Eu": {"effective_coordination_number": 5.34, "oxygen_bond_angstrom": 2.348, "share_of_its_oxygens_on_Si": 0.61, "share_of_its_oxygens_on_Hf": 0.5}}, "Si_O_Si_bridges": 41, "oxygens_on_one_Si": 14, "O_O_bonds": 0}, "structure_from_the_learned_potentials": {"cell_angstrom": [10.5, 10.5, 28.0], "elements": "O Si O O O O O O Si Si O O O Si O O O Si O O Si O O O Si Si O Si Si Si Si O O O O O O Si Si O Si O Si O O O O O Si Si O O O Si O O O Si O O Si O Si O O Si Si O O O O O Hf O O O Hf O O O O O O O O O Hf O Hf O O O O O O O Hf O O O O O Hf O Hf O O O Hf O Hf Hf Hf O O O Hf O Hf Hf O O O Hf Hf O Hf O Hf O O Hf O O O Hf O Hf Hf Hf O Hf O O Al O O Eu O Eu O O O Al Eu Al O O O O O O Eu Al", "tags": "11000011000111110101000110110001100010001001010111000100100101010110100021211122221122221212212211122111121222221212111121122122212211111212211111111111111111111111", "positions_angstrom": [[9.338, 3.659, 11.97], [0.746, 1.258, 9.131], [7.84, 9.416, 5.477], [8.157, 5.403, 7.266], [1.144, 0.239, 5.724], [3.814, 4.537, 5.464], [6.457, 8.71, 10.251], [6.617, 0.853, 9.568], [5.002, 1.686, 5.999], [2.759, 5.348, 6.427], [5.724, 2.92, 5.253], [6.048, 2.707, 12.171], [4.298, 10.151, 9.867], [3.18, 0.251, 10.936], [4.227, 4.434, 11.805], [2.976, 9.862, 12.317], [7.448, 3.324, 8.775], [10.292, 4.033, 10.665], [1.737, 1.59, 7.846], [2.586, 1.163, 14.056], [8.158, 5.497, 5.638], [0.932, 2.723, 5.526], [3.029, 6.828, 5.845], [9.351, 4.881, 9.631], [9.801, 8.322, 11.621], [9.995, 9.21, 8.529], [9.998, 8.543, 10.012], [10.111, 5.369, 15.558], [6.322, 9.556, 6.043], [4.019, 7.942, 6.461], [8.679, 4.283, 8.316], [5.228, 5.784, 9.818], [1.022, 4.904, 11.116], [1.177, 5.092, 6.326], [6.14, 9.698, 7.661], [0.122, 8.522, 5.481], [0.219, 2.543, 10.003], [4.744, 5.787, 8.323], [5.435, 4.437, 5.708], [9.903, 0.354, 8.579], [4.686, 5.95, 11.344], [5.652, 0.36, 5.382], [0.051, 3.935, 6.103], [3.465, 6.869, 11.713], [9.838, 3.474, 7.498], [5.097, 3.059, 9.737], [8.956, 8.503, 7.517], [1.73, 0.425, 10.174], [2.948, 10.086, 13.983], [6.219, 2.283, 8.882], [4.578, 7.365, 7.897], [5.369, 8.294, 5.629], [9.338, 4.465, 5.15], [6.8, 7.984, 11.697], [8.583, 6.984, 5.238], [2.973, 9.179, 6.37], [9.934, 4.19, 14.476], [1.333, 9.26, 6.327], [5.412, 1.902, 7.544], [3.647, 1.755, 11.44], [9.041, 8.372, 5.895], [6.468, 8.931, 12.924], [1.845, 1.586, 6.226], [0.279, 7.479, 12.628], [5.596, 4.886, 7.27], [4.726, 2.962, 11.289], [5.851, 9.92, 9.306], [3.397, 1.702, 5.816], [8.358, 7.495, 11.745], [3.217, 5.222, 8.009], [0.969, 8.95, 7.884], [6.674, 5.241, 5.009], [6.456, 7.848, 22.565], [9.634, 0.964, 14.574], [10.412, 6.109, 22.938], [6.528, 0.841, 17.309], [7.713, 9.461, 17.583], [1.123, 2.37, 18.685], [2.354, 9.605, 22.985], [5.158, 9.597, 22.934], [2.672, 4.35, 21.161], [10.453, 4.361, 20.975], [6.367, 9.512, 19.092], [9.199, 2.671, 19.339], [2.354, 6.1, 22.979], [7.928, 0.851, 21.174], [6.454, 0.848, 22.561], [7.6, 9.602, 22.991], [10.408, 4.274, 18.829], [10.459, 0.852, 20.978], [9.03, 7.859, 17.388], [10.404, 2.612, 22.929], [2.678, 0.85, 21.17], [6.482, 7.878, 17.062], [5.209, 7.842, 20.976], [7.931, 7.855, 21.18], [2.65, 9.414, 17.334], [1.456, 7.619, 17.664], [3.859, 7.789, 17.182], [5.202, 4.347, 20.968], [2.348, 2.604, 22.98], [9.115, 0.609, 17.203], [5.131, 0.675, 18.726], [9.135, 9.609, 19.341], [2.786, 2.894, 17.743], [10.461, 7.866, 20.985], [1.746, 4.761, 18.12], [7.925, 4.356, 21.168], [3.792, 6.099, 21.451], [7.595, 2.602, 22.98], [9.043, 6.105, 21.464], [1.204, 4.354, 22.558], [2.629, 6.127, 16.798], [5.207, 0.844, 20.973], [1.064, 9.923, 18.449], [5.157, 6.093, 22.93], [5.24, 7.774, 18.767], [6.283, 0.9, 14.433], [10.39, 7.965, 18.821], [7.568, 6.08, 16.926], [5.153, 2.6, 22.927], [3.848, 9.509, 19.168], [4.325, 9.598, 14.697], [1.21, 7.855, 22.568], [1.205, 0.854, 22.563], [3.518, 5.851, 15.0], [3.794, 9.601, 21.457], [7.6, 6.098, 22.989], [9.038, 2.605, 21.455], [4.082, 6.099, 19.33], [10.41, 9.613, 22.949], [3.789, 2.601, 21.45], [6.911, 4.245, 17.569], [7.518, 3.077, 14.567], [8.885, 6.382, 15.108], [7.964, 1.304, 15.589], [4.648, 3.285, 14.613], [6.45, 4.349, 22.556], [10.212, 0.908, 18.841], [9.047, 9.605, 21.469], [2.679, 7.853, 21.173], [5.489, 4.586, 18.862], [4.417, 2.65, 19.18], [9.677, 6.108, 19.373], [6.02, 2.478, 13.857], [3.494, 0.85, 17.44], [6.459, 5.564, 15.255], [1.908, 5.859, 12.827], [9.569, 4.879, 17.036], [10.02, 9.22, 14.416], [2.164, 3.013, 15.978], [6.106, 6.486, 12.024], [1.776, 9.392, 14.989], [6.069, 9.671, 14.409], [0.156, 2.476, 13.303], [2.929, 2.81, 14.445], [9.69, 9.736, 12.416], [4.228, 4.562, 17.154], [1.038, 6.073, 15.488], [1.918, 3.676, 13.366], [7.683, 9.657, 15.427], [6.638, 6.276, 18.934], [8.041, 4.974, 13.502], [4.875, 4.863, 15.44]]}, "structure_after_r2SCAN": {"cell_angstrom": [10.5, 10.5, 28.0], "elements": "O Si O O O O O O Si Si O O O Si O O O Si O O Si O O O Si Si O Si Si Si Si O O O O O O Si Si O Si O Si O O O O O Si Si O O O Si O O O Si O O Si O Si O O Si Si O O O O O Hf O O O Hf O O O O O O O O O Hf O Hf O O O O O O O Hf O O O O O Hf O Hf O O O Hf O Hf Hf Hf O O O Hf O Hf Hf O O O Hf Hf O Hf O Hf O O Hf O O O Hf O Hf Hf Hf O Hf O O Al O O Eu O Eu O O O Al Eu Al O O O O O O Eu Al", "tags": "11000011000111110101000110110001100010001001010111000100100101010110100021211122221122221212212211122111121222221212111121122122212211111212211111111111111111111111", "positions_angstrom": [[9.274, 3.688, 11.774], [0.753, 1.266, 9.121], [7.84, 9.416, 5.477], [8.157, 5.403, 7.266], [1.144, 0.239, 5.724], [3.814, 4.537, 5.464], [6.494, 8.703, 10.181], [6.599, 0.877, 9.585], [5.002, 1.686, 5.999], [2.759, 5.348, 6.427], [5.724, 2.92, 5.253], [6.168, 3.004, 11.986], [4.308, 10.148, 9.826], [3.241, 0.287, 10.905], [4.164, 4.505, 11.712], [3.06, 9.881, 12.273], [7.448, 3.324, 8.775], [10.3, 4.088, 10.554], [1.737, 1.59, 7.846], [2.675, 1.179, 14.021], [8.158, 5.497, 5.638], [0.932, 2.723, 5.526], [3.029, 6.828, 5.845], [9.362, 4.977, 9.564], [9.775, 8.326, 11.598], [9.995, 9.21, 8.529], [10.004, 8.558, 10.008], [10.191, 5.576, 15.233], [6.322, 9.556, 6.043], [4.019, 7.942, 6.461], [8.679, 4.283, 8.316], [5.29, 5.796, 9.79], [1.011, 4.962, 11.018], [1.177, 5.092, 6.326], [6.14, 9.698, 7.661], [0.122, 8.522, 5.481], [0.233, 2.573, 9.966], [4.744, 5.787, 8.323], [5.435, 4.437, 5.708], [9.903, 0.354, 8.579], [4.692, 6.003, 11.28], [5.652, 0.36, 5.382], [0.051, 3.935, 6.103], [3.51, 6.974, 11.608], [9.838, 3.474, 7.498], [5.043, 3.107, 9.64], [8.956, 8.503, 7.517], [1.764, 0.502, 10.205], [3.081, 10.136, 13.911], [6.21, 2.299, 8.87], [4.578, 7.365, 7.897], [5.369, 8.294, 5.629], [9.338, 4.465, 5.15], [6.817, 7.968, 11.612], [8.583, 6.984, 5.238], [2.973, 9.179, 6.37], [10.131, 4.475, 14.076], [1.333, 9.26, 6.327], [5.412, 1.902, 7.544], [3.816, 1.749, 11.449], [9.041, 8.372, 5.895], [6.471, 8.909, 12.821], [1.845, 1.586, 6.226], [0.29, 7.529, 12.594], [5.596, 4.886, 7.27], [4.751, 3.063, 11.203], [5.862, 9.934, 9.28], [3.397, 1.702, 5.816], [8.366, 7.405, 11.671], [3.217, 5.222, 8.009], [0.969, 8.95, 7.884], [6.674, 5.241, 5.009], [6.565, 7.98, 22.188], [9.788, 1.008, 14.448], [10.521, 6.242, 22.561], [6.557, 0.914, 16.958], [7.809, 9.609, 17.316], [1.178, 2.505, 18.322], [2.463, 9.738, 22.608], [5.268, 9.729, 22.558], [2.782, 4.482, 20.784], [10.562, 4.494, 20.598], [6.44, 9.646, 18.78], [9.294, 2.809, 18.998], [2.464, 6.232, 22.602], [8.038, 0.984, 20.797], [6.564, 0.981, 22.184], [7.71, 9.734, 22.614], [10.481, 4.407, 18.474], [10.568, 0.985, 20.601], [9.255, 8.128, 16.948], [10.514, 2.745, 22.552], [2.788, 0.983, 20.793], [6.638, 8.004, 16.776], [5.318, 7.975, 20.599], [8.04, 7.988, 20.803], [2.742, 9.512, 16.971], [1.648, 7.725, 17.487], [3.984, 7.887, 16.833], [5.311, 4.48, 20.592], [2.458, 2.737, 22.603], [9.117, 0.79, 16.972], [5.192, 0.789, 18.379], [9.235, 9.729, 19.01], [2.863, 3.001, 17.442], [10.57, 7.999, 20.608], [1.825, 4.884, 17.842], [8.034, 4.489, 20.791], [3.902, 6.232, 21.075], [7.705, 2.734, 22.603], [9.152, 6.238, 21.087], [1.314, 4.486, 22.181], [2.738, 6.235, 16.558], [5.317, 0.976, 20.596], [1.095, 10.059, 17.979], [5.267, 6.225, 22.553], [5.331, 7.909, 18.411], [6.44, 0.982, 14.064], [10.502, 8.111, 18.462], [7.649, 6.163, 16.621], [5.263, 2.733, 22.55], [3.947, 9.626, 18.832], [4.468, 9.718, 14.643], [1.32, 7.988, 22.191], [1.314, 0.986, 22.186], [3.563, 5.888, 14.728], [3.903, 9.733, 21.08], [7.71, 6.231, 22.612], [9.148, 2.738, 21.078], [4.167, 6.231, 18.971], [10.52, 9.746, 22.572], [3.898, 2.734, 21.073], [7.032, 4.338, 17.289], [7.686, 3.17, 14.349], [8.947, 6.586, 14.82], [8.079, 1.397, 15.307], [4.761, 3.328, 14.393], [6.56, 4.482, 22.18], [10.316, 1.04, 18.502], [9.156, 9.738, 21.092], [2.788, 7.985, 20.796], [5.573, 4.698, 18.525], [4.489, 2.772, 18.857], [9.723, 6.255, 18.985], [6.18, 2.599, 13.637], [3.543, 0.985, 17.139], [6.517, 5.65, 15.018], [1.959, 5.878, 12.77], [9.641, 5.01, 16.679], [10.05, 9.086, 14.431], [2.248, 3.238, 15.697], [6.131, 6.472, 11.97], [1.954, 9.41, 14.946], [6.188, 9.77, 14.251], [0.192, 2.493, 13.06], [3.039, 2.841, 14.217], [9.532, 9.697, 12.411], [4.319, 4.662, 16.864], [1.099, 6.329, 15.29], [2.041, 3.6, 13.071], [7.784, 9.77, 15.194], [6.703, 6.388, 18.574], [8.085, 5.152, 13.111], [4.942, 4.933, 15.162]]}, "run_times": ["melt and quench of 2 cells with the learned potential PET-MAD, 64 runs (164 atoms): 2,429 to 6,359 s each on 4 vCPUs (AMD EPYC, Intel Xeon).", "r²SCAN relaxation in VASP, 128 runs (164 atoms): 1,006 to 4,947 s each on 16 vCPUs (AMD EPYC, Intel Xeon).", "HSE06 single point in VASP, 4 runs (164 atoms): 1,212 to 1,855 s each on 16 vCPUs (AMD EPYC)."]}